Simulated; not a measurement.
{"formula": "Mg2Ni2Sn", "space_group": "C2/c", "property": "electric field gradients and quadrupole couplings", "method": {"name": "r²SCAN", "program": "our DFT code", "known_error": "In our tests on 74 crystals, 83 quadrupole couplings of various elements lay typically 10% from the measured ones, and within 25% four times in five, though small ones can be far off."}, "notes": ["The gradients are for atoms at rest. Vzz is the tensor's principal value of largest size. A coupling is the size of eQVzz/h, for the isotope's tabulated quadrupole moment Q (Stone, IAEA, INDC(NDS)-0833, 2021).", "Spin–orbit coupling is left out, which can move the gradients at and beside Sn. In our tests it moved some heavy elements' by next to nothing, and Bi's in Bi₂Se₃ by over half.", "The gradient at Ni is less sure than the known error says. In our repeats of gradients over 0.3 × 10²¹ V/m² that passed our other checks, our DFT code's and VASP's sizes differed by over a quarter at 17 of 48 sites of Ni and 12 of 44 of Ir, against 4% of all others."], "caution": "Some of these results are doubtful; see the notes after them.", "structure": {"cell": {"a": 9.143, "b": 5.072, "c": 7.385, "beta": 104.09}, "sites": [["Mg", "8f", 0.1566, 0.1479, 0.152], ["Ni", "8f", 0.135, 0.3532, 0.4958], ["Sn", "4e", 0, 0.6702, 0.25]], "relaxed_in": "r²SCAN", "starting_structure": "a calculated one from the Alexandria database"}, "values": {"sites": {"Mg": {"Vzz_1e21_V_per_m2": 0.96, "asymmetry": 0.98, "isotope": "25Mg", "quadrupole_coupling_size_MHz": 4.64, "highest_NQR_line_MHz": 1.23}, "Ni": {"Vzz_1e21_V_per_m2": -1.55, "asymmetry": 0.95, "isotope": "61Ni", "quadrupole_coupling_size_MHz": 6.07, "highest_NQR_line_MHz": 3.46}, "Sn": {"Vzz_1e21_V_per_m2": -14.6, "asymmetry": 0.16}}}, "ground_state": {"method": "r²SCAN", "program": "our DFT code", "energy_above_hull_meV_per_atom": 59, "magnetic_order": "none"}, "notes_on_the_results": {"notes": ["At Ni and Sn, a coarser mesh of k-points may change the gradient by up to a quarter, or by 0.04 × 10²¹ V/m² where it is small.", "Where the asymmetry is near 1, Vzz's sign and axis say little.", "The remaining notes are on the crystal's structure and ground state.", "Another structure of this formula, one from Alexandria in space group Immm, lies 6 meV per atom below the crystal."]}, "run_times": {"this_property": ["Our DFT code, r²SCAN single point with electric field gradients, 2 runs (10 atoms): 16 s (1,183 k-points) and 29 s (2,304 k-points) on 16 vCPUs (AMD EPYC)."]}}